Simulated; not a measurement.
{"formula": "PtIn6Ge2O9", "space_group": "Fm-3m", "property": "point defect", "of": {"defect": "Pt vacancy"}, "method": {"name": "HSE06 supercell at one k-point, with the atoms held where r²SCAN left them after a search in PBEsol, and corrected for its size", "program": "VASP 6.6.1, with our DFT code for the band gap and the permittivities, and pydefect 0.10.1 for the correction"}, "notes": ["Each charge's spin was chosen at a k-point that splits degenerate levels, and in PBEsol unless another came close there, so a higher one may be the true one.", "In such a compound of Pt, HSE06's gap may be too wide as well as too narrow, and the levels' depths err with it.", "The remaining notes are on the crystal's structure and ground state.", "The gap of an oxide of Zn, Cd, In or tetravalent Sn in r²SCAN is often half the real one."], "caution": "Some of these results are doubtful; see the notes after them.", "values": {"host_band_gap_eV": 2.55, "stable_charges": null, "transition_levels": [{"charges": "+3/+2", "above_valence_band_eV": null, "below_conduction_band_eV": null}, {"charges": "+2/+1", "above_valence_band_eV": null, "below_conduction_band_eV": null}, {"charges": "+1/0", "above_valence_band_eV": null, "below_conduction_band_eV": null}, {"charges": "0/-1", "above_valence_band_eV": null, "below_conduction_band_eV": null}, {"charges": "-1/-2", "above_valence_band_eV": null, "below_conduction_band_eV": null}, {"charges": "-2/-4", "above_valence_band_eV": null, "below_conduction_band_eV": null}]}, "structure": {"cell": {"a": 10.1}, "sites": [["Pt", "4a", 0, 0, 0], ["In", "24e", 0.2615, 0, 0], ["Ge", "8c", 0.25, 0.25, 0.25], ["O", "4b", 0.5, 0.5, 0.5], ["O", "32f", 0.3504, 0.3504, 0.3504]], "relaxed_in": "r²SCAN", "starting_structure": "a measured one from the Crystallography Open Database"}, "ground_state": {"method": "r²SCAN", "program": "our DFT code", "energy_above_hull_meV_per_atom": 0, "magnetic_order": "none"}, "notes_on_the_results": {"notes": ["Charges from +4 to −4 were calculated, in a supercell of 72 atoms whose images lie 10.1 Å apart. There, at one mean-value k-point, away from Γ, VASP relaxed 25 defect structures with PBEsol, and then, with r²SCAN, the best at each charge that the defect held. A relaxation stops, often at its first step in the second functional, once it is predicted to gain under 4 meV more in the first or 8 meV in the second, and that gain is counted. One that runs out of steps may have up to 50 meV left. The size correction (after Kumagai and Oba) uses a static permittivity of 18.4.", "VASP then ran HSE06 on eight of the defect's structures and on the perfect cell, with the atoms held. Those are the states that were stable in r²SCAN or might become so, and the hybrid hasn't tested any other charge. The valence-band top is the perfect cell's highest level, moved by r²SCAN's step from its k-point to the true top, and the gap of 2.5 eV is HSE06's by our DFT code. These values leave out spin–orbit coupling, which narrows the ground state's gap by 0.09 eV.", "As the Fermi level rises through the gap, the defect's charge seems to go from +3 to +2, then +1, then 0, then −1, then −2, then −4. (+3/+2) isn't settled, and came out 0.29 eV above the valence-band top and 2.26 eV below the conduction-band bottom. (+2/+1) isn't settled, and came out 0.49 eV above the valence-band top and 2.06 eV below the conduction-band bottom. (+1/0) isn't settled, and came out 0.50 eV above the valence-band top and 2.04 eV below the conduction-band bottom. (0/−1) isn't settled, and came out 2.02 eV above the valence-band top and 0.53 eV below the conduction-band bottom. (−1/−2) isn't settled, and came out 2.11 eV above the valence-band top and 0.44 eV below the conduction-band bottom. (−2/−4) isn't settled: at a charge of −3, the search for a trapped hole found only one that has at most a quarter of its orbital on any one atom, and whose depth this method can't give. Such a carrier can still be a small polaron that one atom shares with its neighbours. By r²SCAN or r²SCAN+rVV10, with the self-interaction taken out, most that we examined had over two thirds of their orbital on seven atoms. Whatever that state's energy, the charges −2 and −4 cross 2.43 eV above the valence-band top and 0.11 eV below the conduction-band bottom. The charge of −2 may not be stable at all, since the state at a charge of −3 may lie lower.", "Counting from the valence-band top, the study from r²SCAN's energies, in the same gap, has (+3/+2) at 0.28 eV; (+2/+1) at 0.48 eV; (+1/0) at 0.54 eV; (0/−1) at 2.04 eV; (−1/−2) at 2.17 eV; (−2/−4) unsettled at 2.52 eV. Not all of that study's levels are settled.", "At a charge of −4, its 6 nearest In (at first 2.64 Å away) move about 0.15 Å inwards. At a charge of −2, with two unpaired electrons and 68% of the atoms' spin on six In, its 6 nearest In (at first 2.64 Å away) move about 0.15 Å inwards. At a charge of −1, with one unpaired electron and 66% of the atoms' spin on four In, its 6 nearest In (at first 2.64 Å away) move about 0.15 Å inwards. At a charge of 0, its 6 nearest In (at first 2.64 Å away) move about 0.1 Å inwards. At a charge of +1, with one unpaired electron and 46% of the atoms' spin on five In, its 6 nearest In (at first 2.64 Å away) move about 0.05 Å inwards.", "That near the valence-band top, and at so high a charge, (+3/+2) may not lie in the gap at all, given the error of the correction for the cell's size.", "In r²SCAN another spin lay about as low at a charge of +2. The hybrid wasn't run with that spin, so such a charge may be more stable than it seems here."], "on_the_method": {"known_error": "This sort of defect wasn't checked systematically, but donors' levels deeper than 0.1 eV were 0.3 eV from measured ones on average, and anion vacancies' 0.5 eV."}}, "run_times": {"this_property": ["Our DFT code, r²SCAN single point (18 atoms, 4×4×4 k-mesh): 7 s on 4 vCPUs (AMD EPYC 9R45).", "Our DFT code, HSE06 single point with band energies (18 atoms, 4×4×4 k-mesh, bands at 1 k-point): 59 s on 16 vCPUs (AMD EPYC).", "Our DFT code, r²SCAN single point with band energies (18 atoms, 4×4×4 k-mesh, bands at 4 k-points): 13 s on 4 vCPUs (Intel Xeon Platinum 8259CL).", "Our DFT code, r²SCAN DFPT Γ-point phonons, permittivity and Born charges with their ground state (18 atoms, 4×4×4 k-mesh, further k-points of its own for the field's response): 40 s on 16 vCPUs (AMD EPYC).", "pydefect, finite-size charge corrections, 45 runs: 1 to 7 s each on 4 vCPUs (AMD EPYC), summing to 1.9 min.", "Its runs, timed or not, include those on the perfect crystal, and the semilocal search for the defect's structures."]}}